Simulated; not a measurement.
{"title": "Selective deposition: a molecule's loss from a full layer of SiMe₃(NEt₂) [(diethylamino)trimethylsilane] on amorphous SiO₂ with 4.1 OH per nm², by H₂ [hydrogen]", "notation": "A star marks what is bound to the surface. Where an atom or a bond is called the face's, it may be the layer's.", "scope": "Only a few sorts of loss were searched, and “the by-product” is whatever leaves the layer. No other isomer of what leaves was searched.", "series": [{"series": "Selective deposition: a molecule's loss from a layer of SiMe₃(NEt₂) [(diethylamino)trimethylsilane] on each surface, by H₂ [hydrogen]", "what_changes": "the surface"}, {"series": "Selective deposition: a molecule's loss from a layer of each inhibitor on amorphous SiO₂ with 4.1 OH per nm², by H₂ [hydrogen]", "what_changes": "the inhibitor"}, {"series": "Selective deposition: a molecule's loss from a layer of SiMe₃(NEt₂) [(diethylamino)trimethylsilane] on amorphous SiO₂ with 4.1 OH per nm², by each co-reactant", "what_changes": "the co-reactant"}], "method": {"slab": "The slab was cut from a glass that the learned potential PET-MAD-S 1.6 quenched from the melt, and that r²SCAN+rVV10 relaxed to zero stress. Its lower part is held, and the cut bonds there are capped with H or OH. That potential chose which silanols to condense, and annealed the top, and r²SCAN+rVV10 then chose among several forms. It carries a layer of SiC₃H₉ from SiMe₃(NEt₂), held by Si–O bonds, in place of some of the face's H (SiMe₃(NEt₂) + H* → SiC₃H₉* + C₄H₁₁N), with 4 in the cell, or 2.8 per nm². Learned potentials proposed that packing, and it's full by our own criterion. For each sort of loss up to three molecules were tried, from the half that the potential finds better held (or the nearest pairs, for a disulfide), and the easiest is given. A weaker one may go sooner, and the last ones later. For this record DFT relaxed all but the 34 held atoms of the slab's 149 (Si₃₃C₁₂H₄₄O₆₀), in a periodic cell of 12.05 by 12.04 Å at 91° (1.45 nm²) that is 30 Å high.", "dft": "Plane-wave PAW DFT, with a cutoff of 540 eV (around which the plane waves fade out), the Γ point alone, Gaussian smearing of 0.01 eV and a dipole correction. Each gas is one molecule in a box, at the same cutoff. Structures were converged on r²SCAN+rVV10's own forces, to 0.03 eV/Å unless a doubt says otherwise, by our optimiser, in which a learned potential only chooses the next point. Each energy is then a single point with a search for lower electronic states, magnetic ones included. The values in HSE06-D3(BJ), optB88-vdW, rev-vdW-DF2 and ωB97M-V are such single points on r²SCAN+rVV10's structures, and not those methods' own minima or saddles.", "search_for_poses": "The bound state is the lowest unreacted one that the searches for reactions met, so only places near the reacting sites were tried.", "search_for_reactions": "The sorts of reaction were chosen by rule, from the molecule's groups and the face's sites. Each was searched with the potential PET-MAD (PET-MAD-S 1.6, learned from r²SCAN without spin), with D3(BJ) added, from many docked starts at a few sites of each kind, by climbing from half-made bonds and by driving them. DFT followed the likeliest paths of the likeliest sorts, going by their tops and by how firmly their products are held. A product is its own path's, and a lower one may lie at another site. A saddle has a negative curvature in DFT, and was followed down on both sides. No barrier was searched for between the gas, the bound state and a path's own start. A lower path, or another reaction altogether, may exist.", "warnings": "The optimiser's points go through the program's interface for dynamics, which can warn of a trajectory's energy whenever the search jumps to an unrelated structure. A real change of electronic state at a given structure shows against its single point, and is then listed as a doubt.", "states": "All of these are r²SCAN+rVV10's, unless a key names another method. An atom's number is its place in the cell, and a bonded neighbour is any atom within about 1.3 times the sum of the covalent radii, which at a saddle can be a mere contact. Energies count from the surface before the step, with any arriving gas far away. An imaginary wavenumber is from DFT's curvature along a direction that the optimiser's model gave, so its size is a lower limit. A slab's gap and edges are those of the whole thin slab at its k-points, surface states and underside included, so they aren't the material's own. Where a molecule has no bound empty level, its LUMO is a state of its box. The dipole is the whole cell's, and is positive where its positive end is on top. Lists of vibrations hold the other atoms still, and so can give a smaller imaginary one. Positions are those of the molecule and the atoms that hold it, with the vacuum along +z."}, "known_errors": ["This method's transition states missed our check against measurements: r²SCAN+rVV10 put 18 of 19, mostly of small molecules on silicon and metals, lower against the gas than experiments do, and was off by 0.38 eV on average (76% of their mean size, or 3.7 decades in a rate at 250 °C), and rev-vdW-DF2 by 0.30 eV (59%). A second check judged r²SCAN+rVV10's mean errors by pass marks that we fixed beforehand. Its measurements are mostly of small molecules, and its desorptions mostly of weakly bound ones, near 200 K. The 55 free-energy barriers to desorption from metals were 22% off, mostly too high, which passes, but is no better than guessing one value for all (rev-vdW-DF2 was 30% off, mostly too low, and misses). Without Au and Ag r²SCAN+rVV10's error is 32%, which would miss. The 31 on bare oxides and graphite were 18% off, which passes (rev-vdW-DF2 was 29% off, and misses). The 20 prefactors of desorption were 1.5 decades off, mostly too high, which only just passes, but is no better than guessing one value for all. The 16 free-energy barriers to a first reaction on metals were 26% off, mostly too low, which misses (rev-vdW-DF2 was 26% off, mostly too low, and misses). The 14 free-energy barriers to a layer's decomposition on metals were 51% off, mostly too high, which misses, and is no better than guessing one value for all (rev-vdW-DF2 was 50% off, and misses). The worst was four times too high, in a perfect layer that left its fragments no free site, and 3 more layers gave no value. The 10 chances that a precursor reacts at a collision were 4.2 decades off, too high in 8, which misses, and is no better than guessing one value for all (rev-vdW-DF2 was 4.0 decades off, too high in 8, and misses). About half of those references are our estimates from the dose that saturates a face, whereas the calculation is for its best site. The 12 chances that H₂ or CH₄ reacts at a collision with a metal were 1.6 decades off, too high in 12, which passes (rev-vdW-DF2 was 1.0 decades off, too high in 10, and passes). The 43 full layers' densities were 27% off, which misses. On metals the outcome was right for 42 of 43 molecules that react on heating, and 18 of 27 that leave whole, which misses. Another 5 of its slowest cases hadn't ended. No rate was checked for a precursor of Mo, Ru or Hf, on a native oxide, or for any precursor on a layer.", "Outside the rates, energies are electronic ones, extrapolated to no smearing, with no zero-point, thermal or entropy terms and no spin–orbit coupling. They hold for this slab and coverage, and the slab's size wasn't varied for this case.", "The layer is one small, perfect patch, and its neighbours' rearranging adds noise to every energy. A molecule beside a gap, a step or an earlier loss may go much sooner. One that has made further bonds to the face or to its neighbours, which this layer leaves out, may go much later.", "These are calculated steps on ideal slabs, and no forecast of whether or where a film grows, even where the methods agree. A rule that we built on such steps called 22 of 50 published cases of selective deposition rightly (44%), where always saying “no selectivity” gets 25.", "The SiO₂ slab isn't in its lowest form. The values here count from the slab as it was prepared, unless they say otherwise."], "doubts": ["This is one patch of 1.5 nm² of one glass, whose sites differ from each other and from other patches'. It has strained small rings, and hollows about 5 Å deep.", "Some of these results are doubtful; see the notes after them."], "binding": {"value": {"quantity": "adsorption energy, which is negative where it binds. With its sign turned it's the barrier to desorption, if none lies in the way of adsorption", "eV": {"r²SCAN+rVV10": -0.02, "HSE06-D3(BJ)": -0.05, "optB88-vdW": -0.05, "rev-vdW-DF2": -0.04, "ωB97M-V": -0.04}, "agreement": "The slab's 5 methods with dispersion agree on the sign, and span 0.03 eV."}, "held_by": "no bond or hydrogen bond, going by distances", "shortest_distances_Å": {"its H to the face's H": 2.58}, "states": {"the surface alone": {"bonded_neighbours_Å": {"H105": "C103 1.09", "H108": "C107 1.09"}, "bader_charges_e": {"H105": 0.01, "H108": 0.01}, "gap_eV": {"r²SCAN+rVV10": 5.71, "HSE06-D3(BJ)": 6.6}, "band_edges_from_the_vacuum_eV": {"r²SCAN+rVV10": {"highest_filled": -6.93, "lowest_empty": -1.22}, "HSE06-D3(BJ)": {"highest_filled": -7.57, "lowest_empty": -0.97}}, "dipole_e_Å": 0.06}, "the free molecule": {"bonded_neighbours_Å": {"H150": "H151 0.74", "H151": "H150 0.74"}, "bader_charges_e": {"H150": 0.0, "H151": 0.0}, "homo_lumo_gap_eV": {"r²SCAN+rVV10": 10.91, "HSE06-D3(BJ)": 11.49}}, "the bound molecule": {"bonded_neighbours_Å": {"H105": "C103 1.09", "H108": "C107 1.09", "H150": "H151 0.74", "H151": "H150 0.74"}, "bader_charges_e": {"H105": 0.01, "H108": 0.01, "H150": 0.0, "H151": 0.0, "sum over the atoms from the gas": 0.0}, "gap_eV": {"r²SCAN+rVV10": 5.71, "HSE06-D3(BJ)": 6.61}, "dipole_e_Å": 0.07}}, "vibrations": {"method": "r²SCAN+rVV10, harmonic, with imaginary wavenumbers written as negative", "moving_atoms": "H2", "zero_point_energy_less_the_reactants_eV": 0.01, "wavenumbers_per_cm": [4417, 96, 82, 23, -55, -133]}}, "reactions": [{"sort": "the group's removal with the co-reactant", "equation": "C₃H₉Si* + H₂ → C₃H₁₀Si + H*", "reacting_bonds": {"where_the_path's_search_began": "with its hydrogen going to an O atom bonded to two Si, for the first molecule that was tried", "bonds_to_form": ["Si98–H150", "H151–O91"], "bonds_to_break": ["H150–H151", "Si98–O91"]}, "outcome": "One saddle was found on the path.", "values": [{"quantity": "barrier, from the bound molecule to the highest saddle", "eV": {"r²SCAN+rVV10": 2.48, "HSE06-D3(BJ)": 2.49, "optB88-vdW": 2.49, "rev-vdW-DF2": 2.42, "ωB97M-V": 2.62}, "agreement": "The slab's 5 methods with dispersion span 0.20 eV, or 8% of r²SCAN+rVV10's value."}, {"quantity": "energy of the highest saddle, from the reactants apart", "eV": {"r²SCAN+rVV10": 2.46, "HSE06-D3(BJ)": 2.45, "optB88-vdW": 2.44, "rev-vdW-DF2": 2.38, "ωB97M-V": 2.59}, "agreement": "The slab's 5 methods with dispersion agree on the sign, and span 0.21 eV, or 9% of r²SCAN+rVV10's value."}, {"quantity": "reaction energy with all the products on the surface, from the reactants apart", "eV": {"HSE06-D3(BJ)": 0.74, "optB88-vdW": 0.81, "rev-vdW-DF2": 0.77}}, {"quantity": "reaction energy with the by-product in the gas, from the reactants apart", "eV": {"HSE06-D3(BJ)": 1.21, "optB88-vdW": 1.39, "rev-vdW-DF2": 1.13, "ωB97M-V": 1.29}}, {"quantity": "desorption energy of the by-product, which includes the surface's relaxation afterwards, with no barrier searched for", "eV": {"r²SCAN+rVV10": 0.39, "HSE06-D3(BJ)": 0.46, "optB88-vdW": 0.58, "rev-vdW-DF2": 0.36, "ωB97M-V": 0.46}, "agreement": "The slab's 5 methods with dispersion agree on the sign, and span 0.22 eV, or 56% of r²SCAN+rVV10's value."}], "states": [{"state": "the path's start", "is": "a minimum", "energy_eV": -0.02, "lengths_Å": {"Si98–H150": 4.87, "H151–O91": 4.79, "H150–H151": 0.74, "Si98–O91": 1.66}, "bonded_neighbours_Å": {"O91": "Si71 1.60, Si98 1.66", "Si98": "O91 1.66, C107 1.86, C99 1.86, C103 1.86", "H150": "H151 0.74", "H151": "H150 0.74"}, "bader_charges_e": {"O91": -1.69, "Si98": 3.06, "H150": 0.0, "H151": 0.0, "sum over the atoms from the gas": 0.0}, "gap_eV": {"r²SCAN+rVV10": 5.71, "HSE06-D3(BJ)": 6.61}, "dipole_e_Å": 0.07}, {"state": "the saddle", "is": "a saddle", "energy_eV": 2.46, "lengths_Å": {"Si98–H150": 1.72, "H151–O91": 1.26, "H150–H151": 0.95, "Si98–O91": 2.1}, "angles_deg": {"H151–H150–Si98": 83, "O91–Si98–H150": 67, "H150–H151–O91": 149, "Si98–O91–H151": 61}, "imaginary_wavenumber_per_cm": 992, "bonded_neighbours_Å": {"O91": "Si71 1.60, Si98 2.10", "Si98": "H150 1.72, H151 1.86, C107 1.85, C99 1.87, C103 1.88, O91 2.10", "H150": "H151 0.95, Si98 1.72", "H151": "H150 0.95, Si98 1.86"}, "bader_charges_e": {"O91": -1.55, "Si98": 2.95, "H150": -0.5, "H151": 0.42}, "gap_eV": {"r²SCAN+rVV10": 5.57, "HSE06-D3(BJ)": 6.42}, "dipole_e_Å": 0.13}, {"state": "the path's end", "is": "a minimum", "lengths_Å": {"Si98–H150": 1.5, "H151–O91": 0.96, "H150–H151": 2.54, "Si98–O91": 3.51}, "bonded_neighbours_Å": {"O91": "H151 0.96, Si71 1.61", "Si98": "H150 1.50, C99 1.87, C107 1.87, C103 1.87", "H150": "Si98 1.50", "H151": "O91 0.96"}, "bader_charges_e": {"O91": -1.45, "Si98": 2.9, "H150": -0.72, "H151": 0.61}, "gap_eV": {"r²SCAN+rVV10": 5.68, "HSE06-D3(BJ)": 6.57}, "dipole_e_Å": 0.02}, {"state": "the surface after the step", "is": "a minimum", "lengths_Å": {"H151–O91": 0.96}, "bonded_neighbours_Å": {"O91": "H151 0.96, Si71 1.62", "H151": "O91 0.96"}, "bader_charges_e": {"O91": -1.45, "H151": 0.61}, "gap_eV": {"r²SCAN+rVV10": 5.68, "HSE06-D3(BJ)": 6.56}, "band_edges_from_the_vacuum_eV": {"r²SCAN+rVV10": {"highest_filled": -6.89, "lowest_empty": -1.2}, "HSE06-D3(BJ)": {"highest_filled": -7.53, "lowest_empty": -0.97}}, "dipole_e_Å": 0.08}, {"state": "the leaving gas", "is": "a molecule of SiC₃H₁₀", "lengths_Å": {"Si98–H150": 1.49}, "bonded_neighbours_Å": {"Si98": "H150 1.49, C103 1.87, C99 1.87, C107 1.87", "H150": "Si98 1.49"}, "bader_charges_e": {"Si98": 2.9, "H150": -0.72}, "homo_lumo_gap_eV": {"r²SCAN+rVV10": 7.37, "HSE06-D3(BJ)": 7.67}}], "vibrations_at_its_top": {"method": "r²SCAN+rVV10, harmonic, with imaginary wavenumbers written as negative", "moving_atoms": "C3H11OSi", "zero_point_energy_less_the_reactants_eV": 0.1, "wavenumbers_per_cm": [3139, 3121, 3111, 3108, 3102, 3091, 3031, 3024, 3011, 2145, 1696, 1459, 1451, 1444, 1442, 1437, 1432, 1277, 1266, 1259, 1124, 1070, 906, 864, 857, 800, 783, 756, 707, 673, 667, 618, 466, 367, 283, 274, 268, 230, 222, 211, 199, 155, 152, 134, 79, 63, 49, -978]}, "positions_Å": {"the saddle": "Si71 10.19 0.72 14.51; O91 10.96 0.77 15.92; Si98 12.58 0.63 17.26; C99 13.50 1.64 15.98; H100 13.05 2.63 15.87; H101 13.45 1.16 15.01; H102 14.55 1.77 16.27; C103 13.25 1.22 18.91; H104 13.09 2.29 19.07; H105 12.80 0.68 19.75; H106 14.33 1.04 18.94; C107 12.81 -1.20 17.18; H108 12.37 -1.69 18.05; H109 13.88 -1.44 17.16; H110 12.36 -1.64 16.29; H150 11.04 0.69 18.04; H151 10.72 0.72 17.15", "the surface after the step": "Si71 10.19 0.74 14.48; O91 11.09 0.73 15.83; H151 10.96 1.45 16.45"}}], "rates": {"about": "Rates are by transition-state theory, from each named method's energies on r²SCAN+rVV10's structures, with a value for each temperature. The spread is the range of the methods' logarithms. rev-vdW-DF2 and optB88-vdW are close kin, so their agreement shows little. Gases are ideal, with their translation, rigid rotation, symmetry number and spin. Calculated vibrations are r²SCAN+rVV10's harmonic ones, of the whole molecule and of the surface's light atoms that it engages. A small imaginary one counts as real, and any under 50 cm⁻¹ is raised to that. Every site is taken to cover 0.2 nm², to match the calculated one, to ignore its neighbours and to trap each molecule that strikes it while it's empty. Desorption follows from that by detailed balance. “At once” marks a constant over kT/h, about 10¹³ s⁻¹, where this theory fails and no spread is given. A reaction's rate is how fast an unreacted site is converted for good, if that were its only reaction. A layer's group that leaves as a molecule counts as lost only once it's in the gas. The rate includes the wait for a molecule, so it can't exceed the collisions, and methods that all reach that limit may still differ on the barrier. Tunnelling, other conformers and a weakly bound molecule's free gliding are left out, so the spread isn't the whole error. These are single steps on an ideal face, and not rates of growth.", "celsius": [150, 250, 350, 450], "gas_pressure_Pa": 10, "log10_collisions_with_a_site_per_second": [5.3, 5.2, 5.2, 5.1], "the_whole_molecule": {"vibrations": "calculated", "entropy_of_adsorption_J_per_mol_K_at_250_C_and_1_bar": -41, "desorption": {"log10_prefactor_per_second_at_250_C": 11.1, "log10_rate_constant_per_second": {"r²SCAN+rVV10": [11.9, 11.8, 11.7, 11.6], "rev-vdW-DF2": [11.7, 11.6, 11.6, 11.5], "optB88-vdW": [11.5, 11.5, 11.4, 11.3], "HSE06-D3(BJ)": [11.6, 11.6, 11.5, 11.4], "ωB97M-V": [11.8, 11.7, 11.6, 11.5], "spread": [0.4, 0.3, 0.3, 0.3]}}, "log10_share_of_sites_taken_if_it_did_not_react": {"r²SCAN+rVV10": [-6.6, -6.6, -6.5, -6.4], "rev-vdW-DF2": [-6.5, -6.4, -6.4, -6.3], "optB88-vdW": [-6.3, -6.3, -6.2, -6.2], "HSE06-D3(BJ)": [-6.4, -6.3, -6.3, -6.3], "ωB97M-V": [-6.5, -6.4, -6.4, -6.3], "spread": [0.3, 0.3, 0.3, 0.2]}}, "reactions": [{"equation": "C₃H₉Si* + H₂ → C₃H₁₀Si + H*", "vibrations": "calculated", "over_its_transition_state_from_the_bound_molecule": {"log10_prefactor_per_second_at_250_C": 9.0, "arrhenius_activation_energy_eV_at_250_C": {"r²SCAN+rVV10": 2.45, "rev-vdW-DF2": 2.39, "optB88-vdW": 2.46, "HSE06-D3(BJ)": 2.46, "ωB97M-V": 2.59}, "log10_rate_constant_per_second": {"r²SCAN+rVV10": [-20.2, -14.6, -10.8, -8.1], "rev-vdW-DF2": [-19.4, -13.9, -10.3, -7.6], "optB88-vdW": [-20.3, -14.7, -10.9, -8.1], "HSE06-D3(BJ)": [-20.3, -14.7, -10.9, -8.2], "ωB97M-V": [-21.9, -16.0, -12.0, -9.1], "spread": [2.5, 2.1, 1.7, 1.5]}}, "log10_reverse_rate_constant_per_second": {"r²SCAN+rVV10": [-6.4, -3.0, -0.6, 1.1], "rev-vdW-DF2": [-6.3, -2.9, -0.5, 1.1], "optB88-vdW": [-6.4, -3.0, -0.7, 1.0], "HSE06-D3(BJ)": [-7.4, -3.8, -1.3, 0.5], "ωB97M-V": [-8.0, -4.2, -1.7, 0.1], "spread": [1.7, 1.3, 1.2, 1.0]}, "desorption_of_its_by_product": {"log10_rate_constant_per_second": {"r²SCAN+rVV10": [12.7, "at once", "at once", "at once"], "rev-vdW-DF2": ["at once", "at once", "at once", "at once"], "optB88-vdW": [10.5, 11.6, 12.3, 12.8], "HSE06-D3(BJ)": [11.9, 12.7, "at once", "at once"], "ωB97M-V": [12.0, 12.8, "at once", "at once"]}}, "log10_chance_that_a_colliding_molecule_reacts_before_it_leaves": {"r²SCAN+rVV10": [-32.1, -26.3, -22.4, -19.6], "rev-vdW-DF2": [-31.1, -25.6, -21.8, -19.1], "optB88-vdW": [-31.8, -26.1, -22.3, -19.5], "HSE06-D3(BJ)": [-32.0, -26.3, -22.4, -19.6], "ωB97M-V": [-33.6, -27.6, -23.5, -20.5], "spread": [2.5, 2.0, 1.7, 1.4]}, "log10_rate_per_site_per_second": {"rev-vdW-DF2": [-25.9, -20.4, -16.6, -13.9], "optB88-vdW": [-26.6, -20.9, -17.1, -14.3], "HSE06-D3(BJ)": [-26.7, -21.0, -17.2, -14.4], "ωB97M-V": [-28.4, -22.4, -18.3, -15.4]}}]}, "notes_on_the_results": {"doubts": ["The layer is crowded, in that its weakest molecule gains 0.4 eV less than a lone one in r²SCAN+rVV10. Any one molecule's loss can relieve that, so a fast loss may only thin the layer."]}, "run_times": ["r²SCAN+rVV10 relaxation, with the learned potential PET-MAD choosing the steps, 5 runs (137 to 151 atoms): 42 to 113 s each on 16 vCPUs (AMD EPYC, Intel Xeon).", "r²SCAN+rVV10 single point, with a search for lower electronic states, 8 runs (137 to 151 atoms): 52 to 181 s each on 16 vCPUs (AMD EPYC, Intel Xeon).", "r²SCAN+rVV10 relaxation of a molecule in the DFT code, with the learned potential PET-MAD choosing the steps, 2 runs (2 to 14 atoms): 13 to 45 s each on 8 vCPUs (AMD EPYC, Intel Xeon).", "r²SCAN+rVV10 single point of a molecule in the DFT code, with a search for lower electronic states, 2 runs (2 to 14 atoms): 18 to 54 s each on 8 vCPUs (AMD EPYC, Intel Xeon).", "search for the step's paths with the learned potential PET-MAD and D3(BJ) (151 atoms): 4,710 s on 32 vCPUs (AMD EPYC).", "r²SCAN+rVV10 search for saddles and their ends in the DFT code, with the learned potential PET-MAD choosing the steps (151 atoms): 846 s on 16 vCPUs (AMD EPYC).", "anneals by molecular dynamics, and relaxations with a learned potential, and not DFT (137 atoms): 61 s on one shared H100.", "rev-vdW-DF2 single point of a molecule in the DFT code, with a search for lower electronic states, 2 runs (2 to 14 atoms): 10 to 61 s each on 8 vCPUs (AMD EPYC, Intel Xeon).", "optB88-vdW single point of a molecule in the DFT code, with a search for lower electronic states, 2 runs (2 to 14 atoms): 10 to 60 s each on 8 vCPUs (AMD EPYC, Intel Xeon).", "HSE06-D3(BJ) single point of a molecule in the DFT code, with a search for lower electronic states, 2 runs (2 to 14 atoms): 9 to 73 s each on 8 vCPUs (AMD EPYC, Intel Xeon).", "ωB97M-V single point of a molecule in the DFT code, with a search for lower electronic states, 2 runs (2 to 14 atoms): 25 to 211 s each on 8 vCPUs (AMD EPYC, Intel Xeon).", "rev-vdW-DF2 single point, with a search for lower electronic states (149 atoms): 66 s on 16 vCPUs (Intel Xeon).", "optB88-vdW single point, with a search for lower electronic states (149 atoms): 40 s on 16 vCPUs (AMD EPYC).", "HSE06-D3(BJ) single point, with a search for lower electronic states (149 atoms): 273 s on 16 vCPUs (Intel Xeon).", "ωB97M-V single point, with a search for lower electronic states (149 atoms): 593 s on 16 vCPUs (AMD EPYC).", "rev-vdW-DF2 single points on 4 structures in the DFT code, with a search for lower electronic states (151 atoms): 431 s on 16 vCPUs (Intel Xeon).", "optB88-vdW single points on 4 structures in the DFT code, with a search for lower electronic states (151 atoms): 485 s on 16 vCPUs (Intel Xeon).", "HSE06-D3(BJ) single points on 4 structures in the DFT code, with a search for lower electronic states (151 atoms): 755 s on 16 vCPUs (AMD EPYC).", "ωB97M-V single points on 4 structures in the DFT code, with a search for lower electronic states (151 atoms): 3,408 s on 16 vCPUs (Intel Xeon).", "r²SCAN+rVV10 force constants by finite differences in the DFT code, 7 runs (137 to 151 atoms): 111 to 3,428 s each on 16 vCPUs (AMD EPYC, Intel Xeon).", "r²SCAN+rVV10 force constants by finite differences in the DFT code, 2 runs (2 to 14 atoms): 25 to 1,248 s each on 8 vCPUs (AMD EPYC, Intel Xeon)."]}